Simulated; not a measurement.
{"formula": "Th3Pt", "space_group": "Cmcm", "property": "relaxed structure and formation energy", "method": {"name": "r²SCAN", "program": "our DFT code", "known_error": "On alloys and other crystals with few anions or none in our tests, it missed measured formation enthalpies by 0.05 eV per atom and volumes by 1.5% on average. Its competing phases and elements may have used any of our builds. Put on one zero, their energies agreed within 0.13 meV per atom in nine of ten, but about one magnetic run in fifty ended in another state."}, "notes": ["A learned potential took the relaxation's first steps, and DFT finished it. No distortion of lower symmetry was looked for, except any that an order of spins or orbitals brings, so the crystal may be unstable against one.", "The values with spin–orbit coupling rest on a further run, with no atom moved. All the others leave it out. In our tests on ThN and ThTe, the coupling raised the formation energy by 0.01 eV per atom in our DFT code, but by 0.06 and 0.03 in VASP.", "The hull is built from a list of measured and predicted phases of these elements, in the same method. Most of those were relaxed by a learned potential and then loosely by DFT, which in a few left the potential's cell as it was.", "In our tests the cohesive energies of 22 transition metals missed by 0.4 eV per atom on average, and a compound carries its elements' errors in proportion.", "In our tests the cohesive energies of Th to Cm missed by up to 1 eV per atom.", "The states at the Fermi level are averaged over about 0.1 eV.", "A label such as Th1 counts that element's sites, in the structure's order.", "The formation energy is relative to fcc Th and fcc Pt.", "Our list of phases has no other structure of this formula, so none was compared.", "Thorium has no stable isotope, so this crystal is radioactive."], "structure": {"cell": {"a": 3.769, "b": 11.984, "c": 10.227}, "sites": [["Th", "4c", 0, 0.0866, 0.25], ["Th", "8f", 0, 0.3647, 0.0499], ["Pt", "4c", 0, 0.7846, 0.25]], "relaxed_in": "r²SCAN", "before_relaxation": {"source": "a calculated one from the Alexandria database", "space_group": "Cmcm", "cell": {"a": 3.786, "b": 11.972, "c": 10.199}, "sites": [["Th", "4c", 0, 0.0847, 0.25], ["Th", "8f", 0, 0.3648, 0.0497], ["Pt", "4c", 0, 0.7825, 0.25]]}}, "values": {"formation_energy_eV_per_atom": -0.656, "energy_above_hull_meV_per_atom": 8, "cohesive_energy_eV_per_atom": 6.53, "band_gap_eV": 0.0, "states_at_fermi_level_per_eV_per_atom": 1.05, "unenhanced_sommerfeld_coefficient_mJ_per_K2_per_mol_of_atoms": 2.46, "density_g_per_cm3": 12.81, "volume_Å3_per_atom": 28.87, "magnetic_order": "none", "formation_energy_with_spin_orbit_eV_per_atom": -0.658, "band_gap_with_spin_orbit_eV": 0.0, "states_at_fermi_level_with_spin_orbit_per_eV_per_atom": 1.02, "dimensions_of_bonding": 3, "is_polar": false, "nearest_neighbours_Å": {"Th–Pt": 2.94}, "neighbours": {"Th1": "3 Pt (2 at 3.03 and 1 at 3.62 Å, the nearest two 77° apart) and 12 Th at 3.65 to 3.91 Å", "Th2": "3 Pt (2 at 2.94 and 1 at 3.55 Å, the nearest two 80° apart) and 10 Th at 3.40 to 3.91 Å", "Pt": "9 Th (6 at 2.94 to 3.03 and 3 at 3.55 to 3.62 Å)"}, "shortest_distances_of_other_pairs_Å": {"Pt–Pt": 3.77}, "lowest_mixture_of_other_formulas": [{"formula": "Th7Pt3", "space_group": "P6_3mc", "share_of_atoms": 0.833, "formation_energy_eV_per_atom": -0.797, "structure_is_from": "the Materials Project"}, {"formula": "Th", "share_of_atoms": 0.167}], "energy_above_that_mixture_meV_per_atom": 8}, "notes_on_the_results": {"notes": ["No lower state came from starting with parallel or opposed spins."]}, "run_times": {"relaxation_and_ground_state": ["The learned potential PET-MAD, first guess at the structure, which DFT may not use (8 atoms): 14 s on 4 vCPUs (AMD EPYC).", "Our DFT code, r²SCAN single point, 9 runs (8 atoms): from 12 s (180 k-points, light settings) to 75 s (180 k-points, spin-polarised, light settings) on 4 vCPUs (Intel Xeon), summing to 6.7 min.", "Our DFT code, r²SCAN single point, 3 runs (spin-polarised, light settings): from 28 s to 38 s (both of those: 16 atoms, 90 k-points) on 16 vCPUs (Intel Xeon), summing to 1.7 min.", "Our DFT code, r²SCAN relaxation (8 atoms, 160 k-points, 7 steps): 20 s on 16 vCPUs (Intel Xeon).", "Our DFT code, r²SCAN single point with band energies (8 atoms, 192 k-points, bands at 168 k-points): 23 s on 16 vCPUs (Intel Xeon).", "Our DFT code, r²SCAN single point with density of states (8 atoms, 96 k-points, 768-point k-mesh for the density of states): 9 s on 16 vCPUs (Intel Xeon).", "Our DFT code, r²SCAN+SOC single point with density of states (8 atoms, 96 k-points, 768-point k-mesh for the density of states): 29 s on 16 vCPUs (Intel Xeon).", "Together these used 77 vCPU-minutes."]}}